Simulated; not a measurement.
{"series": "interstitial H in a stack of Al₂O₃ on Al₀.₂₅Ga₀.₇₅N(0001), by its depth at interface 2, the N face, (000-1), of Al₀.₂₅Ga₀.₇₅N under Al₂O₃", "what_changes": "its depth, and with it the local bonds and strain, and the potential of any built-in field, which in a glass is an accident of this small cell", "about": "These values are gathered from the members' own records, and the series may have further members that aren't given here. A pair of members is compared in the methods that have both. The methods disagree on it if two put it in opposite orders, each by more than any stated margin, and it's otherwise too close to tell if one is within that margin. Signs are counted likewise. A percentage is null where the mean size is within the margin. Agreement between methods doesn't show that they're right.", "quantities": [{"quantity": "the formation energy of charge 0, in eV, with atoms exchanged with their elements", "methods_and_checks": ["Plane-wave PAW DFT, with waves that fade out about a cutoff of 510 eV and end at 561, the one k-point (¼, ¼, ¼) and 0.01 eV of Gaussian smearing. The meta-GGA r²SCAN and the screened hybrid HSE06 each relaxed all the atoms, at a fixed lattice. Each cell is a periodic stack of 200 to 350 atoms or so, and a charge's images are corrected for in a model of layered dielectrics. Each charge has the lowest form that a search found near that site with the charge kept at the defect. Where a level lies outside the stack's gap, one of its charges is only metastable, and may lie several eV over a form that gives its carrier to the bands. A layer's band edges are calculated apart, in the same functional on a k-mesh, and lined up by the potential at its inner atoms. They are the bulk material's, and lack a thin layer's confinement, though a monolayer's are those of the lone sheet. A crystal's have r²SCAN's shift from spin–orbit coupling, which nothing else has, and a glass's lie in the tails of its bands. Against 10 measured levels of dangling bonds at Si and SiC under SiO₂, HSE06 was 0.58 eV off on average (28% of the gap). That failed our check, as it did no better between like cases than predicting no change. On Si its +1/0 levels were on average 0.31 eV too low (28%), and its 0/−1 levels 0.13 eV too high (12%). On SiC those of a C adatom over a second-layer C, which may not be the measured centre, were 2.01 eV too high (62%). On the hollow site, which was tried afterwards, its +1/0 level was 0.43 eV too low (13%), and its 0/−1 level 0.92 eV too high (28%). Against 46 measured levels of main-group defects in bulk crystals, placed in the middle of such stacks' channels, HSE06 gave a value for 43, and was 0.13 eV off on average (7% of the gap). That missed our marks, but beat predicting no change between like cases. Against 24 measured levels of transition metals placed likewise, HSE06 was 0.18 eV off on average (13% of the gap). That passed our check. Against 9 measured levels in insulators, which are less surely assigned, HSE06 gave a value for 7, and was 0.54 eV off on average (8% of the insulator's calculated gap), mostly too low. That missed our marks, but beat predicting no change between like cases. Against 36 measured valence offsets at insulators, HSE06 was 0.73 eV off on average (36% of their size), mostly too low. That missed our marks, but beat predicting no change between like cases. HSE06's isotropic hyperfine couplings were a median of 22% from 9 measured ones. That missed our marks, but beat predicting no change between like cases. On Al₂O₃ on Al₀.₂₅Ga₀.₇₅N(0001): The disorder of so small a cell leaves a built-in field of about 0.6 V/nm in the film, in HSE06, which shifts its levels with depth. The Al₂O₃ has partly ordered, following the crystal, with its O in five planes, so it is no true glass, though its band edges are taken as the glass's."], "members": [{"member": "4.8 Å into the amorphous Al₂O₃ from interface 1, the Ga face, (0001), of Al₀.₂₅Ga₀.₇₅N under Al₂O₃ (started beside O263)", "note": "Its own record counts from the other face of Al₀.₂₅Ga₀.₇₅N, whose edge differs by +0.05 eV in HSE06. In HSE06's charge 0 the H is no atom or hydride, but still a proton on an anion, and each electron beyond charge +1 lies on the stack's own atoms beside it.", "HSE06": 1.95, "HISS": 2.01, "r²SCAN": 2.0}, {"member": "4.6 Å into the amorphous Al₂O₃ from interface 2, the N face, (000-1), of Al₀.₂₅Ga₀.₇₅N under Al₂O₃ (started beside O187)", "HSE06": 2.47, "HISS": 2.5, "r²SCAN": 2.33}, {"member": "4.6 Å into the amorphous Al₂O₃ from interface 2, the N face, (000-1), of Al₀.₂₅Ga₀.₇₅N under Al₂O₃ (started beside O184)", "HSE06": 2.47, "HISS": 2.5, "r²SCAN": 2.33}, {"member": "2.1 Å into the amorphous Al₂O₃ from interface 2, the N face, (000-1), of Al₀.₂₅Ga₀.₇₅N under Al₂O₃ (started beside O254)", "HSE06": 2.56, "HISS": 2.58, "r²SCAN": 2.42}, {"member": "0.9 Å into the Al₀.₂₅Ga₀.₇₅N from interface 2, the N face, (000-1), of Al₀.₂₅Ga₀.₇₅N under Al₂O₃ (started beside N11)", "note": "In HSE06's charge 0 the H is no atom or hydride, but still a proton on an anion, and each electron beyond charge +1 lies on the stack's own atoms beside it.", "HSE06": 2.47, "HISS": 2.48, "r²SCAN": 2.44}, {"member": "2.4 Å into the Al₀.₂₅Ga₀.₇₅N from interface 2, the N face, (000-1), of Al₀.₂₅Ga₀.₇₅N under Al₂O₃ (started beside N40)", "HSE06": 2.92, "HISS": 3.06, "r²SCAN": 2.84}, {"member": "5.0 Å into the Al₀.₂₅Ga₀.₇₅N from interface 2, the N face, (000-1), of Al₀.₂₅Ga₀.₇₅N under Al₂O₃ (started beside N67)", "HSE06": 2.93, "HISS": 3.06, "r²SCAN": 2.85}], "agreement": {"margin": 0.05, "all methods": {"on_each_member's_sign": {"agree": 7, "disagree": 0}, "on_each_pair's_order": {"agree": 16, "disagree": 0, "too_close_to_tell": 5}}, "HISS against HSE06": {"on_each_member's_sign": {"agree": 7, "disagree": 0}, "on_each_pair's_order": {"agree": 17, "disagree": 0, "too_close_to_tell": 4}, "mean_difference": 0.06, "mean_absolute_difference_as_percent_of_the_mean_size": 2.4, "mean_absolute_difference_in_changes_between_members_as_percent_of_their_mean_size": 16.3}, "r²SCAN against HSE06": {"on_each_member's_sign": {"agree": 7, "disagree": 0}, "on_each_pair's_order": {"agree": 16, "disagree": 0, "too_close_to_tell": 5}, "mean_difference": -0.08, "mean_absolute_difference_as_percent_of_the_mean_size": 3.7, "mean_absolute_difference_in_changes_between_members_as_percent_of_their_mean_size": 21.6}}}, {"quantity": "the level 0/−1, in eV over the valence edge of Al₀.₂₅Ga₀.₇₅N", "methods_and_checks": ["Plane-wave PAW DFT, with waves that fade out about a cutoff of 510 eV and end at 561, the one k-point (¼, ¼, ¼) and 0.01 eV of Gaussian smearing. The meta-GGA r²SCAN and the screened hybrid HSE06 each relaxed all the atoms, at a fixed lattice. Each cell is a periodic stack of 200 to 350 atoms or so, and a charge's images are corrected for in a model of layered dielectrics. Each charge has the lowest form that a search found near that site with the charge kept at the defect. Where a level lies outside the stack's gap, one of its charges is only metastable, and may lie several eV over a form that gives its carrier to the bands. A layer's band edges are calculated apart, in the same functional on a k-mesh, and lined up by the potential at its inner atoms. They are the bulk material's, and lack a thin layer's confinement, though a monolayer's are those of the lone sheet. A crystal's have r²SCAN's shift from spin–orbit coupling, which nothing else has, and a glass's lie in the tails of its bands. Against 10 measured levels of dangling bonds at Si and SiC under SiO₂, HSE06 was 0.58 eV off on average (28% of the gap). That failed our check, as it did no better between like cases than predicting no change. On Si its +1/0 levels were on average 0.31 eV too low (28%), and its 0/−1 levels 0.13 eV too high (12%). On SiC those of a C adatom over a second-layer C, which may not be the measured centre, were 2.01 eV too high (62%). On the hollow site, which was tried afterwards, its +1/0 level was 0.43 eV too low (13%), and its 0/−1 level 0.92 eV too high (28%). Against 46 measured levels of main-group defects in bulk crystals, placed in the middle of such stacks' channels, HSE06 gave a value for 43, and was 0.13 eV off on average (7% of the gap). That missed our marks, but beat predicting no change between like cases. Against 24 measured levels of transition metals placed likewise, HSE06 was 0.18 eV off on average (13% of the gap). That passed our check. Against 9 measured levels in insulators, which are less surely assigned, HSE06 gave a value for 7, and was 0.54 eV off on average (8% of the insulator's calculated gap), mostly too low. That missed our marks, but beat predicting no change between like cases. Against 36 measured valence offsets at insulators, HSE06 was 0.73 eV off on average (36% of their size), mostly too low. That missed our marks, but beat predicting no change between like cases. HSE06's isotropic hyperfine couplings were a median of 22% from 9 measured ones. That missed our marks, but beat predicting no change between like cases. On Al₂O₃ on Al₀.₂₅Ga₀.₇₅N(0001): The disorder of so small a cell leaves a built-in field of about 0.6 V/nm in the film, in HSE06, which shifts its levels with depth. The Al₂O₃ has partly ordered, following the crystal, with its O in five planes, so it is no true glass, though its band edges are taken as the glass's."], "members": [{"member": "in charge 0, 4.8 Å into the amorphous Al₂O₃ from interface 1, the Ga face, (0001), of Al₀.₂₅Ga₀.₇₅N under Al₂O₃; in charge −1, 5.1 Å into the amorphous Al₂O₃ from interface 1, the Ga face, (0001), of Al₀.₂₅Ga₀.₇₅N under Al₂O₃ (started beside O263)", "note": "In HSE06 these two charges are never the lowest together. Its own record counts from the other face of Al₀.₂₅Ga₀.₇₅N, whose edge differs by +0.05 eV in HSE06. In HSE06's charge 0 the H is no atom or hydride, but still a proton on an anion, and each electron beyond charge +1 lies on the stack's own atoms beside it.", "HSE06": 1.92, "HISS": 2.21, "TASK": 1.19, "r²SCAN": 1.27}, {"member": "in charge 0, 4.6 Å into the amorphous Al₂O₃ from interface 2, the N face, (000-1), of Al₀.₂₅Ga₀.₇₅N under Al₂O₃; in charge −1, 4.9 Å into the amorphous Al₂O₃ from interface 2, the N face, (000-1), of Al₀.₂₅Ga₀.₇₅N under Al₂O₃ (started beside O184)", "note": "In HSE06 these two charges are never the lowest together.", "HSE06": 1.44, "HISS": 1.86, "TASK": 0.76, "r²SCAN": 0.92}, {"member": "in charge 0, 4.6 Å into the amorphous Al₂O₃ from interface 2, the N face, (000-1), of Al₀.₂₅Ga₀.₇₅N under Al₂O₃; in charge −1, 4.9 Å into the amorphous Al₂O₃ from interface 2, the N face, (000-1), of Al₀.₂₅Ga₀.₇₅N under Al₂O₃ (started beside O187)", "note": "In HSE06 these two charges are never the lowest together.", "HSE06": 1.44, "HISS": 1.86, "TASK": 0.76, "r²SCAN": 0.92}, {"member": "in charge 0, 2.1 Å into the amorphous Al₂O₃ from interface 2, the N face, (000-1), of Al₀.₂₅Ga₀.₇₅N under Al₂O₃; in charge −1, 3.2 Å into the amorphous Al₂O₃ from interface 2, the N face, (000-1), of Al₀.₂₅Ga₀.₇₅N under Al₂O₃ (started beside O254)", "note": "In HSE06 these two charges are never the lowest together.", "HSE06": 1.31, "HISS": 1.72, "TASK": 0.58, "r²SCAN": 0.76}, {"member": "in charge 0, 0.9 Å into the Al₀.₂₅Ga₀.₇₅N from interface 2, the N face, (000-1), of Al₀.₂₅Ga₀.₇₅N under Al₂O₃; in charge −1, 0.6 Å into the amorphous Al₂O₃ from interface 2, the N face, (000-1), of Al₀.₂₅Ga₀.₇₅N under Al₂O₃ (started beside N11)", "note": "In HSE06 these two charges are never the lowest together. In HSE06's charge 0 the H is no atom or hydride, but still a proton on an anion, and each electron beyond charge +1 lies on the stack's own atoms beside it.", "HSE06": 1.93, "HISS": 2.29, "TASK": 1.33, "r²SCAN": 1.37}, {"member": "in charge 0, 2.4 Å into the Al₀.₂₅Ga₀.₇₅N from interface 2, the N face, (000-1), of Al₀.₂₅Ga₀.₇₅N under Al₂O₃; in charge −1, 2.2 Å into the Al₀.₂₅Ga₀.₇₅N from interface 2, the N face, (000-1), of Al₀.₂₅Ga₀.₇₅N under Al₂O₃ (started beside N40)", "note": "In HSE06 these two charges are never the lowest together.", "HSE06": 1.91, "HISS": 2.28, "TASK": 1.38, "r²SCAN": 1.39}, {"member": "in charge 0, 5.0 Å into the Al₀.₂₅Ga₀.₇₅N from interface 2, the N face, (000-1), of Al₀.₂₅Ga₀.₇₅N under Al₂O₃; in charge −1, 4.8 Å into the Al₀.₂₅Ga₀.₇₅N from interface 2, the N face, (000-1), of Al₀.₂₅Ga₀.₇₅N under Al₂O₃ (started beside N67)", "note": "In HSE06 these two charges are never the lowest together.", "HSE06": 1.91, "HISS": 2.28, "TASK": 1.37, "r²SCAN": 1.4}], "agreement": {"margin": 0.05, "HISS against HSE06": {"on_each_member's_sign": {"agree": 7, "disagree": 0}, "on_each_pair's_order": {"agree": 14, "disagree": 0, "too_close_to_tell": 7}, "mean_difference": 0.377, "mean_absolute_difference_as_percent_of_the_mean_size": 22.3, "mean_absolute_difference_in_changes_between_members_as_percent_of_their_mean_size": 16.7}, "TASK against HSE06": {"on_each_member's_sign": {"agree": 7, "disagree": 0}, "on_each_pair's_order": {"agree": 14, "disagree": 0, "too_close_to_tell": 7}, "mean_difference": -0.641, "mean_absolute_difference_as_percent_of_the_mean_size": 37.9, "mean_absolute_difference_in_changes_between_members_as_percent_of_their_mean_size": 32.2}, "r²SCAN against HSE06": {"on_each_member's_sign": {"agree": 7, "disagree": 0}, "on_each_pair's_order": {"agree": 14, "disagree": 0, "too_close_to_tell": 7}, "mean_difference": -0.547, "mean_absolute_difference_as_percent_of_the_mean_size": 32.3, "mean_absolute_difference_in_changes_between_members_as_percent_of_their_mean_size": 16.1}}}, {"quantity": "the formation energy of charge −1, in eV, with atoms exchanged with their elements and the Fermi level at the valence edge of Al₀.₂₅Ga₀.₇₅N", "methods_and_checks": ["Plane-wave PAW DFT, with waves that fade out about a cutoff of 510 eV and end at 561, the one k-point (¼, ¼, ¼) and 0.01 eV of Gaussian smearing. The meta-GGA r²SCAN and the screened hybrid HSE06 each relaxed all the atoms, at a fixed lattice. Each cell is a periodic stack of 200 to 350 atoms or so, and a charge's images are corrected for in a model of layered dielectrics. Each charge has the lowest form that a search found near that site with the charge kept at the defect. Where a level lies outside the stack's gap, one of its charges is only metastable, and may lie several eV over a form that gives its carrier to the bands. A layer's band edges are calculated apart, in the same functional on a k-mesh, and lined up by the potential at its inner atoms. They are the bulk material's, and lack a thin layer's confinement, though a monolayer's are those of the lone sheet. A crystal's have r²SCAN's shift from spin–orbit coupling, which nothing else has, and a glass's lie in the tails of its bands. Against 10 measured levels of dangling bonds at Si and SiC under SiO₂, HSE06 was 0.58 eV off on average (28% of the gap). That failed our check, as it did no better between like cases than predicting no change. On Si its +1/0 levels were on average 0.31 eV too low (28%), and its 0/−1 levels 0.13 eV too high (12%). On SiC those of a C adatom over a second-layer C, which may not be the measured centre, were 2.01 eV too high (62%). On the hollow site, which was tried afterwards, its +1/0 level was 0.43 eV too low (13%), and its 0/−1 level 0.92 eV too high (28%). Against 46 measured levels of main-group defects in bulk crystals, placed in the middle of such stacks' channels, HSE06 gave a value for 43, and was 0.13 eV off on average (7% of the gap). That missed our marks, but beat predicting no change between like cases. Against 24 measured levels of transition metals placed likewise, HSE06 was 0.18 eV off on average (13% of the gap). That passed our check. Against 9 measured levels in insulators, which are less surely assigned, HSE06 gave a value for 7, and was 0.54 eV off on average (8% of the insulator's calculated gap), mostly too low. That missed our marks, but beat predicting no change between like cases. Against 36 measured valence offsets at insulators, HSE06 was 0.73 eV off on average (36% of their size), mostly too low. That missed our marks, but beat predicting no change between like cases. HSE06's isotropic hyperfine couplings were a median of 22% from 9 measured ones. That missed our marks, but beat predicting no change between like cases. On Al₂O₃ on Al₀.₂₅Ga₀.₇₅N(0001): The disorder of so small a cell leaves a built-in field of about 0.6 V/nm in the film, in HSE06, which shifts its levels with depth. The Al₂O₃ has partly ordered, following the crystal, with its O in five planes, so it is no true glass, though its band edges are taken as the glass's."], "members": [{"member": "5.1 Å into the amorphous Al₂O₃ from interface 1, the Ga face, (0001), of Al₀.₂₅Ga₀.₇₅N under Al₂O₃ (started beside O263)", "note": "Its own record counts from the other face of Al₀.₂₅Ga₀.₇₅N, whose edge differs by +0.05 eV in HSE06. In HSE06's charge 0 the H is no atom or hydride, but still a proton on an anion, and each electron beyond charge +1 lies on the stack's own atoms beside it.", "HSE06": 3.87, "HISS": 4.23, "r²SCAN": 3.27}, {"member": "4.9 Å into the amorphous Al₂O₃ from interface 2, the N face, (000-1), of Al₀.₂₅Ga₀.₇₅N under Al₂O₃ (started beside O184)", "HSE06": 3.91, "HISS": 4.36, "r²SCAN": 3.25}, {"member": "4.9 Å into the amorphous Al₂O₃ from interface 2, the N face, (000-1), of Al₀.₂₅Ga₀.₇₅N under Al₂O₃ (started beside O187)", "HSE06": 3.91, "HISS": 4.36, "r²SCAN": 3.25}, {"member": "3.2 Å into the amorphous Al₂O₃ from interface 2, the N face, (000-1), of Al₀.₂₅Ga₀.₇₅N under Al₂O₃ (started beside O254)", "HSE06": 3.86, "HISS": 4.3, "r²SCAN": 3.19}, {"member": "0.6 Å into the amorphous Al₂O₃ from interface 2, the N face, (000-1), of Al₀.₂₅Ga₀.₇₅N under Al₂O₃ (started beside N11)", "note": "In HSE06's charge 0 the H is no atom or hydride, but still a proton on an anion, and each electron beyond charge +1 lies on the stack's own atoms beside it.", "HSE06": 4.41, "HISS": 4.77, "r²SCAN": 3.8}, {"member": "2.2 Å into the Al₀.₂₅Ga₀.₇₅N from interface 2, the N face, (000-1), of Al₀.₂₅Ga₀.₇₅N under Al₂O₃ (started beside N40)", "HSE06": 4.83, "HISS": 5.34, "r²SCAN": 4.24}, {"member": "4.8 Å into the Al₀.₂₅Ga₀.₇₅N from interface 2, the N face, (000-1), of Al₀.₂₅Ga₀.₇₅N under Al₂O₃ (started beside N67)", "HSE06": 4.84, "HISS": 5.34, "r²SCAN": 4.25}], "agreement": {"margin": 0.05, "all methods": {"on_each_member's_sign": {"agree": 7, "disagree": 0}, "on_each_pair's_order": {"agree": 14, "disagree": 1, "too_close_to_tell": 6}}, "HISS against HSE06": {"on_each_member's_sign": {"agree": 7, "disagree": 0}, "on_each_pair's_order": {"agree": 14, "disagree": 0, "too_close_to_tell": 7}, "mean_difference": 0.439, "mean_absolute_difference_as_percent_of_the_mean_size": 10.4, "mean_absolute_difference_in_changes_between_members_as_percent_of_their_mean_size": 13.8}, "r²SCAN against HSE06": {"on_each_member's_sign": {"agree": 7, "disagree": 0}, "on_each_pair's_order": {"agree": 14, "disagree": 0, "too_close_to_tell": 7}, "mean_difference": -0.626, "mean_absolute_difference_as_percent_of_the_mean_size": 14.8, "mean_absolute_difference_in_changes_between_members_as_percent_of_their_mean_size": 8.2}}}, {"quantity": "the level +1/0, in eV over the valence edge of Al₀.₂₅Ga₀.₇₅N", "methods_and_checks": ["Plane-wave PAW DFT, with waves that fade out about a cutoff of 510 eV and end at 561, the one k-point (¼, ¼, ¼) and 0.01 eV of Gaussian smearing. The meta-GGA r²SCAN and the screened hybrid HSE06 each relaxed all the atoms, at a fixed lattice. Each cell is a periodic stack of 200 to 350 atoms or so, and a charge's images are corrected for in a model of layered dielectrics. Each charge has the lowest form that a search found near that site with the charge kept at the defect. Where a level lies outside the stack's gap, one of its charges is only metastable, and may lie several eV over a form that gives its carrier to the bands. A layer's band edges are calculated apart, in the same functional on a k-mesh, and lined up by the potential at its inner atoms. They are the bulk material's, and lack a thin layer's confinement, though a monolayer's are those of the lone sheet. A crystal's have r²SCAN's shift from spin–orbit coupling, which nothing else has, and a glass's lie in the tails of its bands. Against 10 measured levels of dangling bonds at Si and SiC under SiO₂, HSE06 was 0.58 eV off on average (28% of the gap). That failed our check, as it did no better between like cases than predicting no change. On Si its +1/0 levels were on average 0.31 eV too low (28%), and its 0/−1 levels 0.13 eV too high (12%). On SiC those of a C adatom over a second-layer C, which may not be the measured centre, were 2.01 eV too high (62%). On the hollow site, which was tried afterwards, its +1/0 level was 0.43 eV too low (13%), and its 0/−1 level 0.92 eV too high (28%). Against 46 measured levels of main-group defects in bulk crystals, placed in the middle of such stacks' channels, HSE06 gave a value for 43, and was 0.13 eV off on average (7% of the gap). That missed our marks, but beat predicting no change between like cases. Against 24 measured levels of transition metals placed likewise, HSE06 was 0.18 eV off on average (13% of the gap). That passed our check. Against 9 measured levels in insulators, which are less surely assigned, HSE06 gave a value for 7, and was 0.54 eV off on average (8% of the insulator's calculated gap), mostly too low. That missed our marks, but beat predicting no change between like cases. Against 36 measured valence offsets at insulators, HSE06 was 0.73 eV off on average (36% of their size), mostly too low. That missed our marks, but beat predicting no change between like cases. HSE06's isotropic hyperfine couplings were a median of 22% from 9 measured ones. That missed our marks, but beat predicting no change between like cases. On Al₂O₃ on Al₀.₂₅Ga₀.₇₅N(0001): The disorder of so small a cell leaves a built-in field of about 0.6 V/nm in the film, in HSE06, which shifts its levels with depth. The Al₂O₃ has partly ordered, following the crystal, with its O in five planes, so it is no true glass, though its band edges are taken as the glass's."], "members": [{"member": "in charge +1, 5.3 Å into the amorphous Al₂O₃ from interface 2, the N face, (000-1), of Al₀.₂₅Ga₀.₇₅N under Al₂O₃; in charge 0, 4.8 Å into the amorphous Al₂O₃ from interface 1, the Ga face, (0001), of Al₀.₂₅Ga₀.₇₅N under Al₂O₃ (started beside O263)", "note": "In HSE06 these two charges are never the lowest together. Its own record counts from the other face of Al₀.₂₅Ga₀.₇₅N, whose edge differs by +0.05 eV in HSE06. In HSE06's charge 0 the H is no atom or hydride, but still a proton on an anion, and each electron beyond charge +1 lies on the stack's own atoms beside it.", "HSE06": 4.71, "HISS": 5.27, "TASK": 4.55, "r²SCAN": 4.06}, {"member": "in charge +1, 3.2 Å into the amorphous Al₂O₃ from interface 2, the N face, (000-1), of Al₀.₂₅Ga₀.₇₅N under Al₂O₃; in charge 0, 4.6 Å into the amorphous Al₂O₃ from interface 2, the N face, (000-1), of Al₀.₂₅Ga₀.₇₅N under Al₂O₃ (started beside O187)", "note": "In HSE06 these two charges are never the lowest together.", "HSE06": 4.93, "HISS": 5.45, "TASK": 4.47, "r²SCAN": 4.1}, {"member": "in charge +1, 3.2 Å into the amorphous Al₂O₃ from interface 2, the N face, (000-1), of Al₀.₂₅Ga₀.₇₅N under Al₂O₃; in charge 0, 4.6 Å into the amorphous Al₂O₃ from interface 2, the N face, (000-1), of Al₀.₂₅Ga₀.₇₅N under Al₂O₃ (started beside O184)", "note": "In HSE06 these two charges are never the lowest together.", "HSE06": 4.93, "HISS": 5.45, "TASK": 4.48, "r²SCAN": 4.1}, {"member": "in charge +1, 2.5 Å into the amorphous Al₂O₃ from interface 2, the N face, (000-1), of Al₀.₂₅Ga₀.₇₅N under Al₂O₃; in charge 0, 2.1 Å into the amorphous Al₂O₃ from interface 2, the N face, (000-1), of Al₀.₂₅Ga₀.₇₅N under Al₂O₃ (started beside O254)", "note": "In HSE06 these two charges are never the lowest together.", "HSE06": 4.38, "HISS": 4.82, "TASK": 3.94, "r²SCAN": 3.58}, {"member": "in charge +1, 0.3 Å into the Al₀.₂₅Ga₀.₇₅N from interface 2, the N face, (000-1), of Al₀.₂₅Ga₀.₇₅N under Al₂O₃; in charge 0, 0.9 Å into the Al₀.₂₅Ga₀.₇₅N from interface 2, the N face, (000-1), of Al₀.₂₅Ga₀.₇₅N under Al₂O₃ (started beside N11)", "note": "In HSE06 these two charges are never the lowest together. In HSE06's charge 0 the H is no atom or hydride, but still a proton on an anion, and each electron beyond charge +1 lies on the stack's own atoms beside it.", "HSE06": 4.72, "HISS": 5.32, "TASK": 4.42, "r²SCAN": 4.02}, {"member": "in charge +1, 2.3 Å into the Al₀.₂₅Ga₀.₇₅N from interface 2, the N face, (000-1), of Al₀.₂₅Ga₀.₇₅N under Al₂O₃; in charge 0, 2.4 Å into the Al₀.₂₅Ga₀.₇₅N from interface 2, the N face, (000-1), of Al₀.₂₅Ga₀.₇₅N under Al₂O₃ (started beside N40)", "note": "In HSE06 these two charges are never the lowest together.", "HSE06": 4.61, "HISS": 5.27, "TASK": 4.25, "r²SCAN": 3.88}, {"member": "in charge +1, 5.3 Å into the Al₀.₂₅Ga₀.₇₅N from interface 2, the N face, (000-1), of Al₀.₂₅Ga₀.₇₅N under Al₂O₃; in charge 0, 5.0 Å into the Al₀.₂₅Ga₀.₇₅N from interface 2, the N face, (000-1), of Al₀.₂₅Ga₀.₇₅N under Al₂O₃ (started beside N67)", "note": "In HSE06 these two charges are never the lowest together.", "HSE06": 4.43, "HISS": 5.13, "TASK": 4.0, "r²SCAN": 3.7}], "agreement": {"margin": 0.05, "HISS against HSE06": {"on_each_member's_sign": {"agree": 7, "disagree": 0}, "on_each_pair's_order": {"agree": 16, "disagree": 0, "too_close_to_tell": 5}, "mean_difference": 0.571, "mean_absolute_difference_as_percent_of_the_mean_size": 12.2, "mean_absolute_difference_in_changes_between_members_as_percent_of_their_mean_size": 41.3}, "TASK against HSE06": {"on_each_member's_sign": {"agree": 7, "disagree": 0}, "on_each_pair's_order": {"agree": 15, "disagree": 2, "too_close_to_tell": 4}, "mean_difference": -0.371, "mean_absolute_difference_as_percent_of_the_mean_size": 7.9, "mean_absolute_difference_in_changes_between_members_as_percent_of_their_mean_size": 46.4}, "r²SCAN against HSE06": {"on_each_member's_sign": {"agree": 7, "disagree": 0}, "on_each_pair's_order": {"agree": 16, "disagree": 0, "too_close_to_tell": 5}, "mean_difference": -0.753, "mean_absolute_difference_as_percent_of_the_mean_size": 16.1, "mean_absolute_difference_in_changes_between_members_as_percent_of_their_mean_size": 31.5}}}, {"quantity": "the level +1/−1, in eV over the valence edge of Al₀.₂₅Ga₀.₇₅N", "methods_and_checks": ["Plane-wave PAW DFT, with waves that fade out about a cutoff of 510 eV and end at 561, the one k-point (¼, ¼, ¼) and 0.01 eV of Gaussian smearing. The meta-GGA r²SCAN and the screened hybrid HSE06 each relaxed all the atoms, at a fixed lattice. Each cell is a periodic stack of 200 to 350 atoms or so, and a charge's images are corrected for in a model of layered dielectrics. Each charge has the lowest form that a search found near that site with the charge kept at the defect. Where a level lies outside the stack's gap, one of its charges is only metastable, and may lie several eV over a form that gives its carrier to the bands. A layer's band edges are calculated apart, in the same functional on a k-mesh, and lined up by the potential at its inner atoms. They are the bulk material's, and lack a thin layer's confinement, though a monolayer's are those of the lone sheet. A crystal's have r²SCAN's shift from spin–orbit coupling, which nothing else has, and a glass's lie in the tails of its bands. Against 10 measured levels of dangling bonds at Si and SiC under SiO₂, HSE06 was 0.58 eV off on average (28% of the gap). That failed our check, as it did no better between like cases than predicting no change. On Si its +1/0 levels were on average 0.31 eV too low (28%), and its 0/−1 levels 0.13 eV too high (12%). On SiC those of a C adatom over a second-layer C, which may not be the measured centre, were 2.01 eV too high (62%). On the hollow site, which was tried afterwards, its +1/0 level was 0.43 eV too low (13%), and its 0/−1 level 0.92 eV too high (28%). Against 46 measured levels of main-group defects in bulk crystals, placed in the middle of such stacks' channels, HSE06 gave a value for 43, and was 0.13 eV off on average (7% of the gap). That missed our marks, but beat predicting no change between like cases. Against 24 measured levels of transition metals placed likewise, HSE06 was 0.18 eV off on average (13% of the gap). That passed our check. Against 9 measured levels in insulators, which are less surely assigned, HSE06 gave a value for 7, and was 0.54 eV off on average (8% of the insulator's calculated gap), mostly too low. That missed our marks, but beat predicting no change between like cases. Against 36 measured valence offsets at insulators, HSE06 was 0.73 eV off on average (36% of their size), mostly too low. That missed our marks, but beat predicting no change between like cases. HSE06's isotropic hyperfine couplings were a median of 22% from 9 measured ones. That missed our marks, but beat predicting no change between like cases. On Al₂O₃ on Al₀.₂₅Ga₀.₇₅N(0001): The disorder of so small a cell leaves a built-in field of about 0.6 V/nm in the film, in HSE06, which shifts its levels with depth. The Al₂O₃ has partly ordered, following the crystal, with its O in five planes, so it is no true glass, though its band edges are taken as the glass's."], "members": [{"member": "in charge +1, 5.3 Å into the amorphous Al₂O₃ from interface 2, the N face, (000-1), of Al₀.₂₅Ga₀.₇₅N under Al₂O₃; in charge −1, 5.1 Å into the amorphous Al₂O₃ from interface 1, the Ga face, (0001), of Al₀.₂₅Ga₀.₇₅N under Al₂O₃ (started beside O263)", "note": "Its own record counts from the other face of Al₀.₂₅Ga₀.₇₅N, whose edge differs by +0.05 eV in HSE06. In HSE06's charge 0 the H is no atom or hydride, but still a proton on an anion, and each electron beyond charge +1 lies on the stack's own atoms beside it.", "HSE06": 3.32, "HISS": 3.74, "TASK": 2.87, "r²SCAN": 2.67}, {"member": "in charge +1, 3.2 Å into the amorphous Al₂O₃ from interface 2, the N face, (000-1), of Al₀.₂₅Ga₀.₇₅N under Al₂O₃; in charge −1, 4.9 Å into the amorphous Al₂O₃ from interface 2, the N face, (000-1), of Al₀.₂₅Ga₀.₇₅N under Al₂O₃ (started beside O187)", "HSE06": 3.19, "HISS": 3.66, "TASK": 2.62, "r²SCAN": 2.51}, {"member": "in charge +1, 3.2 Å into the amorphous Al₂O₃ from interface 2, the N face, (000-1), of Al₀.₂₅Ga₀.₇₅N under Al₂O₃; in charge −1, 4.9 Å into the amorphous Al₂O₃ from interface 2, the N face, (000-1), of Al₀.₂₅Ga₀.₇₅N under Al₂O₃ (started beside O184)", "HSE06": 3.19, "HISS": 3.66, "TASK": 2.62, "r²SCAN": 2.51}, {"member": "in charge +1, 2.5 Å into the amorphous Al₂O₃ from interface 2, the N face, (000-1), of Al₀.₂₅Ga₀.₇₅N under Al₂O₃; in charge −1, 3.2 Å into the amorphous Al₂O₃ from interface 2, the N face, (000-1), of Al₀.₂₅Ga₀.₇₅N under Al₂O₃ (started beside O254)", "HSE06": 2.84, "HISS": 3.27, "TASK": 2.26, "r²SCAN": 2.17}, {"member": "in charge +1, 0.3 Å into the Al₀.₂₅Ga₀.₇₅N from interface 2, the N face, (000-1), of Al₀.₂₅Ga₀.₇₅N under Al₂O₃; in charge −1, 0.6 Å into the amorphous Al₂O₃ from interface 2, the N face, (000-1), of Al₀.₂₅Ga₀.₇₅N under Al₂O₃ (started beside N11)", "note": "In HSE06's charge 0 the H is no atom or hydride, but still a proton on an anion, and each electron beyond charge +1 lies on the stack's own atoms beside it.", "HSE06": 3.33, "HISS": 3.81, "TASK": 2.87, "r²SCAN": 2.69}, {"member": "in charge +1, 2.3 Å into the Al₀.₂₅Ga₀.₇₅N from interface 2, the N face, (000-1), of Al₀.₂₅Ga₀.₇₅N under Al₂O₃; in charge −1, 2.2 Å into the Al₀.₂₅Ga₀.₇₅N from interface 2, the N face, (000-1), of Al₀.₂₅Ga₀.₇₅N under Al₂O₃ (started beside N40)", "HSE06": 3.26, "HISS": 3.78, "TASK": 2.82, "r²SCAN": 2.64}, {"member": "in charge +1, 5.3 Å into the Al₀.₂₅Ga₀.₇₅N from interface 2, the N face, (000-1), of Al₀.₂₅Ga₀.₇₅N under Al₂O₃; in charge −1, 4.8 Å into the Al₀.₂₅Ga₀.₇₅N from interface 2, the N face, (000-1), of Al₀.₂₅Ga₀.₇₅N under Al₂O₃ (started beside N67)", "HSE06": 3.17, "HISS": 3.71, "TASK": 2.69, "r²SCAN": 2.55}], "agreement": {"margin": 0.05, "HISS against HSE06": {"on_each_member's_sign": {"agree": 7, "disagree": 0}, "on_each_pair's_order": {"agree": 14, "disagree": 0, "too_close_to_tell": 7}, "mean_difference": 0.476, "mean_absolute_difference_as_percent_of_the_mean_size": 14.9, "mean_absolute_difference_in_changes_between_members_as_percent_of_their_mean_size": 29.9}, "TASK against HSE06": {"on_each_member's_sign": {"agree": 7, "disagree": 0}, "on_each_pair's_order": {"agree": 15, "disagree": 0, "too_close_to_tell": 6}, "mean_difference": -0.507, "mean_absolute_difference_as_percent_of_the_mean_size": 15.9, "mean_absolute_difference_in_changes_between_members_as_percent_of_their_mean_size": 41.8}, "r²SCAN against HSE06": {"on_each_member's_sign": {"agree": 7, "disagree": 0}, "on_each_pair's_order": {"agree": 15, "disagree": 0, "too_close_to_tell": 6}, "mean_difference": -0.651, "mean_absolute_difference_as_percent_of_the_mean_size": 20.4, "mean_absolute_difference_in_changes_between_members_as_percent_of_their_mean_size": 17.9}}}, {"quantity": "the formation energy of charge +1, in eV, with atoms exchanged with their elements and the Fermi level at the valence edge of Al₀.₂₅Ga₀.₇₅N", "methods_and_checks": ["Plane-wave PAW DFT, with waves that fade out about a cutoff of 510 eV and end at 561, the one k-point (¼, ¼, ¼) and 0.01 eV of Gaussian smearing. The meta-GGA r²SCAN and the screened hybrid HSE06 each relaxed all the atoms, at a fixed lattice. Each cell is a periodic stack of 200 to 350 atoms or so, and a charge's images are corrected for in a model of layered dielectrics. Each charge has the lowest form that a search found near that site with the charge kept at the defect. Where a level lies outside the stack's gap, one of its charges is only metastable, and may lie several eV over a form that gives its carrier to the bands. A layer's band edges are calculated apart, in the same functional on a k-mesh, and lined up by the potential at its inner atoms. They are the bulk material's, and lack a thin layer's confinement, though a monolayer's are those of the lone sheet. A crystal's have r²SCAN's shift from spin–orbit coupling, which nothing else has, and a glass's lie in the tails of its bands. Against 10 measured levels of dangling bonds at Si and SiC under SiO₂, HSE06 was 0.58 eV off on average (28% of the gap). That failed our check, as it did no better between like cases than predicting no change. On Si its +1/0 levels were on average 0.31 eV too low (28%), and its 0/−1 levels 0.13 eV too high (12%). On SiC those of a C adatom over a second-layer C, which may not be the measured centre, were 2.01 eV too high (62%). On the hollow site, which was tried afterwards, its +1/0 level was 0.43 eV too low (13%), and its 0/−1 level 0.92 eV too high (28%). Against 46 measured levels of main-group defects in bulk crystals, placed in the middle of such stacks' channels, HSE06 gave a value for 43, and was 0.13 eV off on average (7% of the gap). That missed our marks, but beat predicting no change between like cases. Against 24 measured levels of transition metals placed likewise, HSE06 was 0.18 eV off on average (13% of the gap). That passed our check. Against 9 measured levels in insulators, which are less surely assigned, HSE06 gave a value for 7, and was 0.54 eV off on average (8% of the insulator's calculated gap), mostly too low. That missed our marks, but beat predicting no change between like cases. Against 36 measured valence offsets at insulators, HSE06 was 0.73 eV off on average (36% of their size), mostly too low. That missed our marks, but beat predicting no change between like cases. HSE06's isotropic hyperfine couplings were a median of 22% from 9 measured ones. That missed our marks, but beat predicting no change between like cases. On Al₂O₃ on Al₀.₂₅Ga₀.₇₅N(0001): The disorder of so small a cell leaves a built-in field of about 0.6 V/nm in the film, in HSE06, which shifts its levels with depth. The Al₂O₃ has partly ordered, following the crystal, with its O in five planes, so it is no true glass, though its band edges are taken as the glass's."], "members": [{"member": "5.3 Å into the amorphous Al₂O₃ from interface 2, the N face, (000-1), of Al₀.₂₅Ga₀.₇₅N under Al₂O₃ (started beside O263)", "note": "Its own record counts from the other face of Al₀.₂₅Ga₀.₇₅N, whose edge differs by +0.05 eV in HSE06. In HSE06's charge 0 the H is no atom or hydride, but still a proton on an anion, and each electron beyond charge +1 lies on the stack's own atoms beside it.", "HSE06": -2.76, "HISS": -3.26, "r²SCAN": -2.06}, {"member": "3.2 Å into the amorphous Al₂O₃ from interface 2, the N face, (000-1), of Al₀.₂₅Ga₀.₇₅N under Al₂O₃ (started beside O187)", "HSE06": -2.46, "HISS": -2.95, "r²SCAN": -1.77}, {"member": "3.2 Å into the amorphous Al₂O₃ from interface 2, the N face, (000-1), of Al₀.₂₅Ga₀.₇₅N under Al₂O₃ (started beside O184)", "HSE06": -2.46, "HISS": -2.95, "r²SCAN": -1.77}, {"member": "2.5 Å into the amorphous Al₂O₃ from interface 2, the N face, (000-1), of Al₀.₂₅Ga₀.₇₅N under Al₂O₃ (started beside O254)", "HSE06": -1.82, "HISS": -2.24, "r²SCAN": -1.16}, {"member": "0.3 Å into the Al₀.₂₅Ga₀.₇₅N from interface 2, the N face, (000-1), of Al₀.₂₅Ga₀.₇₅N under Al₂O₃ (started beside N11)", "note": "In HSE06's charge 0 the H is no atom or hydride, but still a proton on an anion, and each electron beyond charge +1 lies on the stack's own atoms beside it.", "HSE06": -2.25, "HISS": -2.84, "r²SCAN": -1.58}, {"member": "2.3 Å into the Al₀.₂₅Ga₀.₇₅N from interface 2, the N face, (000-1), of Al₀.₂₅Ga₀.₇₅N under Al₂O₃ (started beside N40)", "HSE06": -1.69, "HISS": -2.21, "r²SCAN": -1.04}, {"member": "5.3 Å into the Al₀.₂₅Ga₀.₇₅N from interface 2, the N face, (000-1), of Al₀.₂₅Ga₀.₇₅N under Al₂O₃ (started beside N67)", "HSE06": -1.5, "HISS": -2.07, "r²SCAN": -0.85}], "agreement": {"margin": 0.05, "all methods": {"on_each_member's_sign": {"agree": 7, "disagree": 0}, "on_each_pair's_order": {"agree": 19, "disagree": 0, "too_close_to_tell": 2}}, "HISS against HSE06": {"on_each_member's_sign": {"agree": 7, "disagree": 0}, "on_each_pair's_order": {"agree": 19, "disagree": 0, "too_close_to_tell": 2}, "mean_difference": -0.511, "mean_absolute_difference_as_percent_of_the_mean_size": 24.0, "mean_absolute_difference_in_changes_between_members_as_percent_of_their_mean_size": 11.7}, "r²SCAN against HSE06": {"on_each_member's_sign": {"agree": 7, "disagree": 0}, "on_each_pair's_order": {"agree": 20, "disagree": 0, "too_close_to_tell": 1}, "mean_difference": 0.673, "mean_absolute_difference_as_percent_of_the_mean_size": 31.5, "mean_absolute_difference_in_changes_between_members_as_percent_of_their_mean_size": 4.4}}}]}